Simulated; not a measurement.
{"formula": "C9H7Mo2N7O6", "space_group": "P-1", "property": "refractive index and optical absorption", "method": {"name": "r²SCAN+rVV10 by independent particles, moved to HSE06's gap, without excitons, local fields, phonons or spin–orbit coupling", "program": "dft", "known_error": "In our tests on 54 crystals with direct gaps over 1.2 eV, it missed the refractive index measured below the gap by 3% on average, while Abbe numbers were about a quarter too high, and absorption near the edge was often only half the measured."}, "notes": ["Local fields would lower the index and the absorption most for light polarised perpendicular to its chains.", "The onsets share the error of HSE06's gap. In our tests on 25 oxides of early transition metals to which it gave 2 to 4 eV, HSE06 missed the measured gap, mostly an edge of absorption, by 0.4 eV on average, and was usually too wide.", "The remaining notes are on the crystal's structure and ground state.", "The gap in r²SCAN+rVV10 is typically 20 to 30% too narrow, by our tests."], "values": {"refractive_index_at_long_wavelengths": 1.95, "electronic_permittivity": 3.81, "refractive_index_at_589_nm": 2.02, "refractive_index_at_589_nm_by_polarisation": {"at 18° from b": 1.77, "at 34° from a": 2.02, "at 23° from c": 2.25}, "birefringence_at_long_wavelengths": 0.41, "birefringence_at_589_nm": 0.473, "abbe_number": 18, "onset_of_direct_absorption_at_1_per_μm_eV": 3.15, "onset_above_band_gap_eV": 0.16, "onset_of_direct_absorption_at_10_per_μm_eV": 4.31, "direct_absorption_at_589_nm_per_μm": 0, "efficiency_of_an_ideal_solar_cell_0.5_μm_thick_by_direct_absorption_percent": 1.6}, "structure": {"cell": {"a": 7.145, "b": 7.221, "c": 13.326, "alpha": 87.33, "beta": 80.65, "gamma": 87.33}, "sites": [["Mo", "2i", 0.1836, 0.1204, 0.4323], ["Mo", "2i", 0.2036, 0.6178, 0.462], ["C", "2i", 0.0335, 0.3173, 0.746], ["C", "2i", 0.1669, 0.265, 0.9502], ["C", "2i", 0.2551, 0.281, 0.0346], ["C", "2i", 0.2658, 0.1348, 0.6804], ["C", "2i", 0.2768, 0.2245, 0.8571], ["C", "2i", 0.4418, 0.7937, 0.0667], ["C", "2i", 0.4523, 0.257, 0.0262], ["C", "2i", 0.449, 0.7141, 0.889], ["C", "2i", 0.4719, 0.1899, 0.8489], ["O", "2i", 0.0976, 0.381, 0.4427], ["O", "2i", 0.1295, 0.8732, 0.495], ["O", "2i", 0.1508, 0.0789, 0.3124], ["O", "2i", 0.3119, 0.557, 0.5642], ["O", "2i", 0.3813, 0.6423, 0.3624], ["O", "2i", 0.4222, 0.1304, 0.4254], ["N", "2i", 0.0133, 0.2901, 0.6521], ["N", "2i", 0.16, 0.1761, 0.6109], ["N", "2i", 0.192, 0.2212, 0.7675], ["N", "2i", 0.2195, 0.6934, 0.8061], ["N", "2i", 0.2579, 0.7375, 0.8946], ["N", "2i", 0.3838, 0.6458, 0.7512], ["N", "2i", 0.4688, 0.3444, 0.2017], ["H", "2i", 0.0137, 0.2823, 0.9591], ["H", "2i", 0.0571, 0.5935, 0.2026], ["H", "2i", 0.1697, 0.3091, 0.1077], ["H", "2i", 0.2901, 0.8199, 0.0723], ["H", "2i", 0.391, 0.0441, 0.67], ["H", "2i", 0.3916, 0.6047, 0.6775], ["H", "2i", 0.4423, 0.843, 0.2231]], "relaxed_in": "r²SCAN+rVV10", "starting_structure": "a measured one from the Crystallography Open Database"}, "ground_state": {"method": "r²SCAN+rVV10", "program": "dft", "energy_above_hull_meV_per_atom": 240, "magnetic_order": "none"}, "notes_on_the_results": {"notes": ["Every transition is moved up by 0.70 eV, which makes the least direct gap 3.00 eV, as in HSE06. That is also its band gap.", "The transition across r²SCAN+rVV10's least direct gap, at Γ, is forbidden or nearly so: its Kane energy 2|p|²/m is under 0.01 eV. The first transition at that point whose mean Kane energy is 1 eV or more lies 1.39 eV higher.", "Some polarisation reaches 1 per μm at 3.14 eV, and at 4.36 eV all of them do, a spread of 1.23 eV. The first polarisation lies at 21° from c and the last at 32° from b, 87° apart. In between, the strongest absorption falls back to 0.18 per μm, at 3.33 eV.", "Up to 10 eV, the mean ε₂, smoothed by 0.1 eV, has peaks of 4.2 at 4.6 eV, 4.7 at 5.6 eV, 4.6 at 6.2 eV and 3.0 at 7.1 eV.", "Sunlight (AM1.5G) offers 1.9 mA/cm² above the band gap of 3.00 eV, of which a film 500 nm thick on a mirror, with no reflection at its front, absorbs 0.7. With only the radiative loss of a perfect absorber with that gap, a film's efficiency would be 1.6%."]}, "run_times": {"this_property": ["HSE06 single point with band energies (62 atoms, 18 k-points, bands at 9 k-points): 59 s on 32 vCPUs (AMD EPYC).", "r²SCAN+rVV10 single point with independent-particle optics (62 atoms, 32 k-points, 8-point k-mesh for the optics, 320 bands, k·p interpolation between the k-points): 1.7 min on 16 vCPUs (AMD EPYC).", "r²SCAN+rVV10 single point with independent-particle optics (62 atoms, 32 k-points, 1 k-point for the optics, 102 empty bands): 51 s on 16 vCPUs (AMD EPYC).", "Together these used 73 vCPU-minutes."]}}